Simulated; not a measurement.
{"formula": "Ba2Au3Sn", "space_group": "Pmm2", "property": "relaxed structure and formation energy", "method": {"name": "r²SCAN", "program": "dft", "known_error": "On alloys and other crystals with few anions or none in our tests, it missed measured formation enthalpies by 0.05 eV per atom and volumes by 1.5% on average. Its competing phases and elements may have used any of our builds. Put on one zero, their energies agreed within 0.13 meV per atom in nine of ten, but about one magnetic run in fifty ended in another state."}, "notes": ["A learned potential took the relaxation's first steps, and DFT finished it. No distortion of lower symmetry was looked for, except any that an order of spins or orbitals brings, so the crystal may be unstable against one.", "The values with spin–orbit coupling rest on a further run, with no atom moved. All the others leave it out.", "The hull is built from a list of measured and predicted phases of these elements, in the same method. Most of those were relaxed by a learned potential and then loosely by DFT, which in a few left the potential's cell as it was.", "In our tests the cohesive energies of 22 transition metals missed by 0.4 eV per atom on average, and a compound carries its elements' errors in proportion.", "The states at the Fermi level are averaged over about 0.1 eV.", "A label such as Ba1 counts that element's sites, in the structure's order.", "The formation energy is relative to bcc Ba, fcc Au and grey Sn.", "Our list of phases has no other structure of this formula, so none was compared.", "r²SCAN puts grey tin, the reference for Sn, about 0.1 eV per atom too far below white tin, the metal (against the real difference in Mehl et al., arXiv:2010.07168). So a metal's formation energy can be about 0.1 eV too high for each Sn atom, as our fit to measured intermetallics also finds, with a wide scatter. That changes its energy above the hull only where elemental Sn is a competing phase."], "structure": {"cell": {"a": 4.268, "b": 4.916, "c": 8.425}, "sites": [["Ba", "1a", 0, 0, 0], ["Ba", "1b", 0, 0.5, 0.465], ["Au", "1c", 0.5, 0, 0.3208], ["Au", "1c", 0.5, 0, 0.6615], ["Au", "1d", 0.5, 0.5, 0.1394], ["Sn", "1d", 0.5, 0.5, 0.8034]], "relaxed_in": "r²SCAN", "before_relaxation": {"source": "a calculated one from the Alexandria database", "space_group": "Pmm2", "cell": {"a": 4.243, "b": 4.978, "c": 8.562}, "sites": [["Ba", "1a", 0, 0, 0], ["Ba", "1b", 0, 0.5, 0.4636], ["Au", "1c", 0.5, 0, 0.321], ["Au", "1c", 0.5, 0, 0.6604], ["Au", "1d", 0.5, 0.5, 0.1388], ["Sn", "1d", 0.5, 0.5, 0.8036]]}}, "values": {"formation_energy_eV_per_atom": -0.77, "energy_above_hull_meV_per_atom": 42, "cohesive_energy_eV_per_atom": 3.7, "band_gap_eV": 0.0, "states_at_fermi_level_per_eV_per_atom": 0.37, "unenhanced_sommerfeld_coefficient_mJ_per_K2_per_mol_of_atoms": 0.88, "density_g_per_cm3": 9.25, "volume_Å3_per_atom": 29.46, "magnetic_order": "none", "formation_energy_with_spin_orbit_eV_per_atom": -0.764, "band_gap_with_spin_orbit_eV": 0.0, "states_at_fermi_level_with_spin_orbit_per_eV_per_atom": 0.39, "dimensions_of_bonding": 3, "is_polar": true, "nearest_neighbours_Å": {"Au–Sn": 2.73, "Au–Au": 2.87, "Ba–Au": 3.44}, "neighbours": {"Ba1": "8 Au (2 at 3.44, 4 at 3.46 and 2 at 3.56 Å) and 4 Sn at 3.65 Å", "Ba2": "10 Au (4 at 3.47, 2 at 3.48 and 4 at 3.65 Å) and 2 Sn at 3.56 Å", "Au1": "3 Au (1 at 2.87 and 2 at 2.89 Å) and 6 Ba (2 at 3.44 and 4 at 3.47 Å)", "Au2": "2 Sn at 2.73 Å, 1 Au at 2.87 Å and 6 Ba (2 at 3.56 and 4 at 3.65 Å)", "Au3": "1 Sn at 2.83 Å, 2 Au at 2.89 Å and 6 Ba (4 at 3.46 and 2 at 3.48 Å)", "Sn": "3 Au (2 at 2.73 and 1 at 2.83 Å) and 6 Ba (2 at 3.56 and 4 at 3.65 Å)"}, "lowest_mixture_of_other_formulas": [{"formula": "BaAu2", "space_group": "P6/mmm", "share_of_atoms": 0.5, "formation_energy_eV_per_atom": -0.816, "structure_is_from": "the Materials Project"}, {"formula": "BaAuSn", "space_group": "Imm2", "share_of_atoms": 0.5, "formation_energy_eV_per_atom": -0.807, "structure_is_from": "OQMD"}], "energy_above_that_mixture_meV_per_atom": 42}, "notes_on_the_results": {"notes": ["The relaxed crystal is itself among the listed phases, one from Alexandria.", "No lower state came from starting with parallel spins."]}, "run_times": {"relaxation_and_ground_state": ["The learned potential PET-MAD, first guess at the structure, which DFT may not use (6 atoms): 20 s on 4 vCPUs (Intel Xeon).", "r²SCAN single point, 5 runs (6 atoms): from 8 s (48 k-points, spin-polarised) to 45 s (500 k-points) on 4 vCPUs, summing to 1.9 min.", "r²SCAN relaxation, 2 runs (6 atoms, 5 steps): 22 s (216 k-points) and 32 s (500 k-points) on 4 vCPUs (Intel Xeon 6975P-C).", "r²SCAN single point with band energies (6 atoms, 252 k-points, bands at 240 k-points): 29 s on 4 vCPUs (Intel Xeon 6975P-C).", "r²SCAN single point with density of states (6 atoms, 108 k-points, 864-point k-mesh for the density of states): 25 s on 4 vCPUs (Intel Xeon 6975P-C).", "r²SCAN+SOC single point with density of states (6 atoms, 108 k-points, 864-point k-mesh for the density of states): 28 s on 16 vCPUs (AMD EPYC).", "Together these used 24 vCPU-minutes."]}}